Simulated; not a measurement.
{"molecule": "AsF3", "what": "The cross section and rate for the ionisation of arsenic trifluoride by electrons, with its polarisability, in the gas", "formula": "AsF3", "about": "Each species is calculated as one molecule in vacuum, in its lowest form found. Molecules are chosen to fill series, and some have never been made.", "series": ["The ions of MF3, in the gas", "The ions of AsF2X, in the gas", "The ions of AsX3, in the gas", "The ions of AsH₃₋ₙFₙ, in the gas", "The ions of AsFₙ, in the gas", "The ions of AsF₃₋ₙClₙ, in the gas", "The ions of AsF₃₋ₙBrₙ, in the gas"], "method": {"structure": "The lowest form found of the neutral, a singlet, from starts that the learned potential OrbMol-v2 proposed. It was relaxed in ωB97X-D3(BJ), in PySCF.", "cross_section": "The binary-encounter-Bethe (BEB) model of Kim and Rudd (Phys. Rev. A 50, 3954), a formula with no fitted constant, on the binding and kinetic energies of Hartree–Fock orbitals from PySCF 2.15.1. Those are in def2-TZVP. The level with the largest share (94%) of the orbital that ωB97X-D3(BJ)'s ion lacks is moved to ωB97M-V's vertical ionisation energy, as is any that lies above that, and the others keep Hartree–Fock's energies, which are often too deep. The rates depend strongly on those levels, so they're rougher than the peak. It's the total over all the ions that a collision gives, but leaves out excitation followed by autoionisation. Orbitals of like energies are listed together. Atoms beyond Ne have that basis uncontracted, and SBKJC core potentials, after Huo and Kim (Chem. Phys. Lett. 319, 576). Ionisation from those cores is left out.", "on_G₀W₀'s_levels": "The same sum, on ωB97X-D3(BJ)'s orbitals in that basis, with their binding energies from PySCF's G₀W₀ (density-fitted, by analytic continuation), and with no level moved. Each estimates a band of the photoelectron spectrum, without spin–orbit coupling, though beyond about 20 eV a real band often breaks up into satellites. Levels that DFT puts deeper than 40 eV only keep DFT's energies, and are marked so. A level's make-up is Löwdin's, in the free atoms' orbitals.", "dipole_and_polarisability": "ωB97M-V without its VV10 term, in PySCF, with all electrons in x2c-TZVPPall and diffuse functions. The polarisability is the electronic part alone, from the dipole in small static fields."}, "checks_against_measurements": ["On 13 measured peak cross sections of main-group molecules (etchants, CO2 and halides of Si, Ga, Ge and Sn), BEB on Hartree–Fock's levels is off by a mean of 1.54 Å² (20.6%), and it misses the limits that were set beforehand (20% in values, 50% in their differences, and 85% of those with the right sign). Its mean signed error is -9.8%, and its largest is 3.71 Å². Its differences between related molecules are 38% off, and 10 of the 11 that are clearly not zero have the right sign. On those 13, BEB on G₀W₀'s levels is off by 22.7%, and misses the limits too. On 7 more (alcohols, oxides of nitrogen and C2H2), which are too few to judge, the two are off by 12.5% and 20.6%, or 16.1% and 19.5% with a rough value for SiMe4.", "The rates, and the cross sections away from the peak, aren't checked.", "On 240 measured photoelectron bands up to 20 eV, of 50 small closed-shell molecules with no metal (matched in order), G₀W₀ is off by a mean of 0.24 eV (1.6%) and at most 1.0 eV, which passes the limit of 3% that was set beforehand. On 58 measured first bands of closed shells, many with heavy atoms, G₀W₀ is off by a mean of 0.15 eV (1.3%) and at most 0.5 eV, which passes the limit of 3% that was set beforehand. Radicals' aren't checked.", "On 16 measured polarisabilities (of hydrides, halides, three metallocenes and OsO4), ωB97M-V is off by a mean of 0.31 Å³ (3.6%), which passes the limit of 6% that was set beforehand, as do its trends. It had no case like this one, so this counts as unchecked."], "vertical_ionisation_energy_eV": {"ωB97M-V": 12.78, "PBE0-D3(BJ)": 12.68, "r²SCAN-D4": 12.51, "B2GP-PLYP-D3(BJ)": 12.82, "CCSD(T)": 12.87}, "Hartree–Fock_orbitals_[binding_eV,kinetic_eV,electrons]": [[13.4, 44.8, 2, "moved to the ionisation energy"], [17.7, 87.8, 6], [18.6, 81.7, 4], [19.5, 71.4, 2], [20.0, 73.3, 4], [24.3, 54.0, 2], [43.3, 105.2, 4], [44.4, 95.6, 2], [716.0, 1013.4, 6]], "BEB_cross_section_Å²": {"15 eV": 0.135, "20 eV": 0.602, "30 eV": 2.32, "50 eV": 4.24, "70 eV": 5.07, "100 eV": 5.46, "200 eV": 5.0, "500 eV": 3.3, "1000 eV": 2.1}, "its_peak": {"eV": 112, "Å²": 5.48}, "BEB_rate_coefficient_for_Maxwellian_electrons_m³_per_s": {"kT = 2 eV": {"value": 1.9e-17, "with_the_methods'_highest_and_lowest_ionisation_energies": [1.8e-17, 2.2e-17]}, "kT = 3 eV": {"value": 2.6e-16, "with_the_methods'_highest_and_lowest_ionisation_energies": [2.5e-16, 2.8e-16]}, "kT = 5 eV": {"value": 2.7e-15, "with_the_methods'_highest_and_lowest_ionisation_energies": [2.7e-15, 2.9e-15]}, "kT = 10 eV": {"value": 2.2e-14, "with_the_methods'_highest_and_lowest_ionisation_energies": [2.2e-14, 2.2e-14]}}, "on_G₀W₀'s_levels": {"G₀W₀_levels_[binding_eV,kinetic_eV,electrons,make-up]": [[12.9, 56.1, 2, "47% F 2p, 29% As 4s"], [15.4, 89.2, 6, "99% F 2p"], [16.3, 82.2, 4, "99% F 2p"], [17.3, 65.9, 2, "80% F 2p"], [18.0, 73.5, 4, "83% F 2p"], [22.1, 52.8, 2, "47% F 2p, 39% As 4s"], [37.2, 106.0, 4, "91% F 2s"], [38.2, 93.1, 2, "80% F 2s"], [674.2, 1012.9, 6, "100% F 1s", "DFT's"]], "BEB_cross_section_Å²": {"15 eV": 0.108, "20 eV": 1.02, "30 eV": 3.03, "50 eV": 5.18, "70 eV": 6.06, "100 eV": 6.43, "200 eV": 5.8, "500 eV": 3.78, "1000 eV": 2.39}, "its_peak": {"eV": 106, "Å²": 6.44}, "BEB_rate_coefficient_for_Maxwellian_electrons_m³_per_s": {"kT = 2 eV": 2.3e-17, "kT = 3 eV": 3.5e-16, "kT = 5 eV": 3.8e-15, "kT = 10 eV": 2.9e-14}, "agreement": "Its first level, at 12.89 eV, is 1% above ωB97M-V's vertical ionisation energy. Its peak is 18% above that on Hartree–Fock's levels, and its rate at kT = 3 eV is 37% above theirs."}, "in_ωB97M-V": {"dipole_moment_D": 2.67, "mean_polarisability_Å³": 4.39}, "atoms_in_ωB97X-D3(BJ)_Å": "As 0.000 0.000 0.000; F 1.216 -0.888 -0.826; F -0.932 0.363 -1.396; F -0.924 -1.365 0.480", "run_times": ["ωB97X-D3(BJ) relaxations of a neutral species, with its vibrations, and its single points in four functionals and with spin–orbit coupling, and its ions at that structure, its Hartree–Fock orbitals and its dipole in small fields, in PySCF (4 atoms): 145 s on 4 vCPUs (AMD EPYC).", "ωB97X-D3(BJ) single points of a neutral and its cation, with the neutral's Hartree–Fock orbitals and G0W0 levels, in PySCF (4 atoms): 30 s on 4 vCPUs (AMD EPYC)."]}